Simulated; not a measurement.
{"formula": "Ca2GeAs2", "space_group": "Cmc2_1", "property": "relaxed structure and formation energy", "method": {"name": "r²SCAN", "program": "dft", "known_error": "On compounds other than oxides and halides in our tests, it missed measured formation enthalpies by 0.06 eV per atom and volumes by 1.6% on average. Its competing phases and elements may have used any of our builds. Put on one zero, their energies agreed within 0.13 meV per atom in nine of ten, but about one magnetic run in fifty ended in another state."}, "notes": ["A learned potential took the relaxation's first steps, and DFT finished it. No distortion of lower symmetry was looked for, except any that an order of spins or orbitals brings, so the crystal may be unstable against one.", "The hull is built from a list of measured and predicted phases of these elements, in the same method. Most of those were relaxed by a learned potential and then loosely by DFT, which in a few left the potential's cell as it was.", "A label such as Ca1 counts that element's sites, in the structure's order.", "The formation energy is relative to fcc Ca, diamond Ge and black As (not its usual form)."], "caution": "Some of these results are doubtful; see the notes after them.", "values": {"formation_energy_eV_per_atom": -0.944, "energy_above_hull_meV_per_atom": 91, "cohesive_energy_eV_per_atom": 3.7, "band_gap_eV": 0.34, "gap_is_direct": false, "least_direct_gap_eV": 0.73, "density_g_per_cm3": 4.13, "volume_Å3_per_atom": 24.34, "magnetic_order": "none", "dimensions_of_bonding": 3, "is_polar": true, "nearest_neighbours_Å": {"Ge–As": 2.47, "Ca–As": 2.98}, "neighbours": {"Ca1": "5 As (2 at 2.98, 2 at 3.19 and 1 at 3.21 Å) and 2 Ge at 3.06 Å", "Ca2": "6 As at 2.99 to 3.26 Å [CaAs₆ octahedron, angles 82 to 98°]", "Ge": "3 As (1 at 2.47 and 2 at 2.56 Å) and 2 Ca at 3.06 Å [GeAs₃, with angles of 101 and 112°]", "As1": "2 Ge at 2.56 Å (101° apart) and 5 Ca at 3.02 to 3.26 Å", "As2": "1 Ge at 2.47 Å and 6 Ca (2 at 2.98, 2 at 2.99 and 2 at 3.19 Å)"}, "shortest_distances_of_other_pairs_Å": {"Ca–Ca": 3.49, "Ge–Ge": 3.95}, "lowest_mixture_of_other_formulas": [{"formula": "Ca4GeAs4", "space_group": "P-43n", "share_of_atoms": 0.9, "formation_energy_eV_per_atom": -1.149, "structure_is_by_analogy": true}, {"formula": "Ge", "share_of_atoms": 0.1}], "energy_above_that_mixture_meV_per_atom": 91}, "structure": {"cell": {"a": 3.952, "b": 19.444, "c": 6.336}, "sites": [["Ca", "4a", 0, 0.0378, 0], ["Ca", "4a", 0, 0.1937, 0.312], ["Ge", "4a", 0, 0.389, 0.2063], ["As", "4a", 0, 0.189, 0.7974], ["As", "4a", 0, 0.4214, 0.8298]], "relaxed_in": "r²SCAN", "before_relaxation": {"source": "a calculated one from the Open Quantum Materials Database", "space_group": "Cmc2_1", "cell": {"a": 4.036, "b": 18.99, "c": 6.409}, "sites": [["Ca", "4a", 0, 0.0365, 0], ["Ca", "4a", 0, 0.1942, 0.316], ["Ge", "4a", 0, 0.3909, 0.2058], ["As", "4a", 0, 0.1886, 0.8012], ["As", "4a", 0, 0.4221, 0.8257]]}}, "notes_on_the_results": {"notes": ["With a gap as narrow as this crystal's, r²SCAN can put the wrong valley lowest, as it does in Ge.", "In a separate calculation of its elastic constants at 0 K, a strain lowered the structure's energy, so it came out mechanically unstable. These values are for it undistorted.", "Through its 5 As, Ca1 shares a face with 1 Ca, edges with 5 Ca, and corners with 11 Ca (Ca–As–Ca 115 to 162°) and 6 Ge. Through its 6 As, Ca2 shares a face with 1 Ca, edges with 7 Ca and 3 Ge, and corners with 9 Ca (Ca–As–Ca 115 to 177°) and 4 Ge. Through its 3 As, Ge shares edges with 3 Ca, and corners with 10 Ca and 2 Ge (Ge–As–Ge 101°).", "Another structure of this formula, one built by analogy with a form of Ba₂GeAs₂, in space group P2_1/c, lies 35 meV per atom below the crystal. That structure has a formation energy of −0.979 eV per atom and 24.4 Å³ per atom, and is listed with 20 atoms in its primitive cell. On its own mesh of k-points, that structure's gap is 0.7 eV in r²SCAN (a full calculation, which looks between those k-points, may find it up to 1 eV narrower, or closed).", "No moments survive from a start with parallel spins.", "The band gap is indirect, from a point near k = (0.08, 1, 0) to a point near k = (0, 0, 0.4). The least direct gap lies at a point near k = (0, 1, 0.2). Here k is in the reciprocal axes of the conventional cell.", "In r²SCAN, a gap as narrow as this crystal's is often half the real one, or less."]}, "run_times": {"relaxation_and_ground_state": ["The learned potential PET-MAD, first guess at the structure, which DFT may not use (10 atoms): 11 s on 4 vCPUs (AMD EPYC).", "r²SCAN single point, 4 runs (10 atoms): from 10 s (60 k-points, light settings) to 33 s (60 k-points, spin-polarised, light settings) on 4 vCPUs (Intel Xeon), summing to 95 s.", "r²SCAN relaxation (10 atoms, 135 k-points, 7 steps): 25 s on 16 vCPUs (Intel Xeon).", "r²SCAN single point with band energies (10 atoms, 135 k-points, bands at 120 k-points): 18 s on 16 vCPUs (Intel Xeon).", "r²SCAN single point with band energies, 2 runs (10 atoms, 135 k-points): 23 s (bands at 8 k-points) and 33 s (bands at 30 k-points) on 4 vCPUs (Intel Xeon).", "Together these used 22 vCPU-minutes."]}}